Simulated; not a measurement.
{"step": "Al(acac)(CH3)2* → Al(acac)(CH3)* + CH3*", "abbreviations": {"acac": "acetylacetonate, C5H7O2"}, "face": "IrAl(110)", "about": "Part of a network of reactions for the thermal atomic layer deposition of IrAl on itself. The slab was cut from the crystal at rev-vdW-DF2's lattice (a = 3.006 Å), and is 6.5 Å thick, with its lowest 50% of atoms held and Al and Ir outermost. In rev-vdW-DF2 it had the lowest surface energy, by only 1 to 3%, of 8 endings of 5 low-index faces that aren't polar, each in its smallest cell, at chemical potentials midway between those of the film's equilibria with its two neighbouring solids. In rev-vdW-DF2's tests of this slab with Cl, CO and an adatom, a finer k-mesh than the energies' moved an energy of adsorption by up to 0.04 eV (2.2%), a wider cell (where the site was the same) by 0.02 eV (1.0%), and more held layers by 0.08 eV (4.1%), where the percentages are of those energies' mean size.", "method": "Plane-wave PAW DFT in our DFT code. rev-vdW-DF2 made the structures and vibrations, from starts that learned potentials proposed, and r²SCAN+rVV10, optB88-vdW and RPBE are single points on those structures. optB88-vdW is close kin to rev-vdW-DF2, so their agreement shows little, and RPBE has no dispersion, so it binds large fragments too weakly. A star marks what is adsorbed. Each fragment is alone in its cell on a clean face, where a film that grows is crowded and rough. Energies are electronic, with no zero-point energy unless they say so. The slab is Al56Ir56, with its lowest 56 atoms held, in a cell of 1.79 nm² by 25 Å, with a dipole correction. Its k-mesh is 2×2 shifted for structures and 2×2 shifted for energies, which are extrapolated from a Gaussian smearing of 0.2 eV. Each energy had a search for lower electronic states. rev-vdW-DF2's also tested for a magnet, and the other methods have spin only where it found one. Wavenumbers are with the slab held still, so by the reduced mass the stretch of a bond to one of its atoms is too low, by up to about half where that atom is much the lighter. Reactants and products are each at their lowest found, and apart, from runs that aren't among those timed here. Free molecules and solids were relaxed in rev-vdW-DF2 too, in cells and meshes of their own, and each method has one cutoff for them and the slab. Atoms count as bonded within 1.22 times the sum of their covalent radii plus 0.1 Å, and hollows of different stacking aren't told apart.", "search": "The learned potential PET-MAD began 18 scans and 40 guesses with the bonds half made, and refined the lowest, which it also tried at 24 other places. Another learned potential climbed from 32 copies of the lowest tops. DFT tried 2 of the lowest paths, and a lower one may exist. Moves between sites and conformers are taken to be faster than the step. One calculator jumped between all these structures, which is the likely cause of any warning on its trajectory's energy.", "known_errors": ["Against 15 barriers of small molecules on Ru, Rh, Ir and NiAl, derived from measurements (three are those of functionals that match molecular beams, one of them RPBE), the mean absolute error was 0.41 eV (46% of the mean size) in rev-vdW-DF2, 0.50 (55%) in r²SCAN+rVV10, 0.35 (39%) in optB88-vdW and 0.16 (18%) in RPBE. On average rev-vdW-DF2 put the 7 from the gas 0.56 eV (77%) too low, the 5 splittings on the surface 0.29 eV (31%) too low and the 3 recombinations 0.28 eV (22%) too high. In rev-vdW-DF2, 29 differences between them of over 0.2 eV (0.87 on average) were 58% off, and 86% had the right sign. So rev-vdW-DF2 missed our pass mark (0.2 eV and 25%, with differences under 50% off and 85% right in sign). RPBE met it. Trends between faces are barely tested. No measured case had a halogen, a precursor or a large ligand, or was on Mo or a silicide.", "In all 26 whole reactions that were checked against tabulated enthalpies (of metal halides, carbonyls and RuO₄), all four methods put the way from the gaseous precursor to the film too far uphill, by a mean 1.6 to 1.9 eV a molecule (47% to 57% of the mean size). Their spread doesn't show this error, and how it's shared among the steps is unknown.", "A random 162 steps were searched again on PET-MAD alone, about three times as hard and from another seed. In rev-vdW-DF2 its top was over 0.1 eV lower (about 14% of a typical barrier) in 24, and that much higher in 11. Only 10 of the lower ones were converged saddles that lead to the products, and those were at most 0.5 eV lower.", "As a test of the program alone, VASP made r²SCAN+rVV10 single points on the same structures for 1099 steps of smaller fragments without spin. Its barriers differed from our DFT code's by a mean 0.004 eV (0.6% of their mean size), and by at most 0.03."], "outcome": "The top is a saddle that was converged on DFT's forces, with a negative curvature along its mode. DFT relaxations from its two sides gave the structures before and after it. Those could stop at 0.05 eV/Å, so either may be a shelf and no true minimum. The Al–C distance is already 2.69 Å in the minimum before this saddle, as such a bond is stretched in the reactant too.", "top_above_the_reactants_eV": {"rev-vdW-DF2": 0.24, "r²SCAN+rVV10": 0.21, "optB88-vdW": 0.29, "RPBE": 0.26, "range": "0.08 eV, 32% of their mean size (0.08 eV without RPBE)"}, "top_above_the_free_molecule_eV": {"rev-vdW-DF2": -1.67, "r²SCAN+rVV10": -2.13, "optB88-vdW": -1.5, "RPBE": 0.77, "range": "2.90 eV, 191% of their mean size (0.63 eV without RPBE)", "signs": "differ, but only by RPBE's"}, "reaction_energy_eV": {"rev-vdW-DF2": -0.6, "r²SCAN+rVV10": -0.51, "optB88-vdW": -0.62, "RPBE": -0.76, "range": "0.25 eV, 40% of their mean size (0.11 eV without RPBE)", "signs": "agree"}, "rates": {"about": "By transition-state theory, at kT/h over the highest in free energy of the top and the two sides, with no tunnelling, diffusion or count of equivalent paths. Where two fragments meet, a constant is per site, and is to be multiplied by both coverages. The adsorbate's atoms vibrate harmonically on a rigid slab, with imaginary modes and those under 50 cm⁻¹ raised to that, which understates the entropy of what is loosely bound.", "°C": [200, 300, 400], "forward": {"rev-vdW-DF2_zero_point_change_to_the_top_eV": -0.08, "rev-vdW-DF2_prefactor_over_the_top_at_300_°C_per_s": "1.4e+13", "log10_rate_constant_per_s": {"rev-vdW-DF2": [11.4, 11.8, 12.0], "r²SCAN+rVV10": [11.7, 12.0, 12.2], "optB88-vdW": [10.9, 11.3, 11.6], "RPBE": [11.2, 11.6, 11.9], "range": [0.8, 0.7, 0.6], "range_without_RPBE": [0.8, 0.7, 0.6]}}, "backward": {"rev-vdW-DF2_zero_point_change_to_the_top_eV": -0.05, "rev-vdW-DF2_prefactor_over_the_top_at_300_°C_per_s": "5.3e+11", "log10_rate_constant_per_s": {"rev-vdW-DF2": [3.4, 4.8, 5.8], "r²SCAN+rVV10": [4.5, 5.8, 6.7], "optB88-vdW": [2.5, 4.1, 5.3], "RPBE": [1.4, 3.2, 4.5], "range": [3.1, 2.6, 2.2], "range_without_RPBE": [2.0, 1.7, 1.4]}}, "from_the_gas": {"about": "Of an ideal gas that is trapped at every collision, and then either leaves or takes this step, on 15 sites a nm².", "collisions_per_site_and_s_at_10_Pa": [6500.0, 5900.0, 5400.0], "log10_chance_per_collision": {"rev-vdW-DF2": [0.0, 0.0, 0.0], "r²SCAN+rVV10": [0.0, 0.0, 0.0], "optB88-vdW": [0.0, 0.0, 0.0], "RPBE": [-17.0, -15.6, -14.6], "range": [17.0, 15.6, 14.6], "range_without_RPBE": [0.0, 0.0, 0.0]}}}, "in_rev-vdW-DF2": {"apart": {"Al(acac)(CH3)2*": "Al to 2 Al and 1 Ir; C to 1 Al and 1 Ir; H to 1 Al; C to 1 Ir (×3); O to 1 Al (×2)", "Al(acac)(CH3)*": "Al to 2 Al and 1 Ir; C to 1 Ir (×3); O to 1 Al (×2)", "CH3*": "C to 1 Ir"}, "along_the_path": {"before": {"eV_against_the_top_on_the_structures_mesh": -0.08, "parting_Al1–C6_Å": 2.69, "bonded": "Al to 2 Al and 1 Ir; C to 1 Al and 2 Ir; H to 1 Ir; C to 1 Ir (×3); O to 1 Al (×2)"}, "top": {"eV_against_the_top_on_the_structures_mesh": 0.0, "parting_Al1–C6_Å": 3.09, "bonded": "Al to 2 Al and 1 Ir; C to 1 Al and 1 Ir; C to 1 Ir (×3); O to 1 Al (×2)"}, "after": {"eV_against_the_top_on_the_structures_mesh": -0.91, "parting_Al1–C6_Å": 3.7, "bonded": "Al to 2 Al and 1 Ir; C to 1 Ir (×4); O to 1 Al (×2)"}}, "at_the_top": {"bonds_to_the_slab_Å": {"Al1–Ir(s)": [2.55], "Al1–Al(s)": [2.71, 3.01], "C6–Al(s)": [2.22], "C6–Ir(s)": [2.31], "C14–Ir(s)": [2.22], "O15–Al(s)": [1.97], "C16–Ir(s)": [2.22], "C18–Ir(s)": [2.18], "O23–Al(s)": [1.87]}, "own_bonds_Å": {"Al1–C2": 1.96, "C6–H8": 1.15, "C10–C14": 1.51, "Al1–O15": 1.87, "C14–O15": 1.43, "C14–C16": 1.44, "C16–C18": 1.5, "C18–C19": 1.52, "Al1–O23": 1.83, "C18–O23": 1.46}, "bader_charge_e": -0.93, "bader_charges_e": {"Al1": 2.31, "C2": -0.71, "C6": -0.54, "C10": 0.04, "C14": 0.36, "O15": -1.4, "C16": -0.09, "C18": 0.32, "C19": 0.04, "O23": -1.43}, "work_function_eV": {"clean": 5.18, "with_it": 4.54}, "d_band_centre_of_the_bonded_atoms_when_clean_eV": -1.7, "largest_move_of_a_slab_atom_Å": 0.3, "wavenumbers_cm-1": "138i 46 84 122 126 139 157 193 195 211 238 257 260 282 293 311 319 336 364 372 383 463 499 527 544 555 578 641 656 660 670 699 773 799 910 940 998 1012 1017 1041 1111 1153 1185 1216 1237 1252 1350 1354 1386 1393 1402 1409 1415 1421 1422 1426 2436 2826 2899 2906 2928 2969 2996 2999 3008 3010 3016 3025 3030", "structure_Å": "Al1 0.00 0.00 2.14; C2 -0.61 0.60 3.90; H3 0.13 1.21 4.44; H4 -0.82 -0.29 4.52; H5 -1.54 1.18 3.83; C6 0.79 2.95 1.61; H7 0.29 3.89 1.94; H8 1.91 3.15 1.78; H9 0.55 2.22 2.40; C10 3.62 -1.70 2.87; H11 4.35 -0.96 2.50; H12 4.09 -2.70 2.86; H13 3.36 -1.44 3.91; C14 2.36 -1.67 2.04; O15 1.83 -0.34 2.03; C16 1.56 -2.86 1.97; H17 2.03 -3.73 2.43; C18 0.08 -3.02 1.83; C19 -0.57 -3.71 3.01; H20 -0.16 -4.72 3.14; H21 -0.40 -3.14 3.94; H22 -1.66 -3.81 2.85; O23 -0.51 -1.69 1.68; Al(s) 2.30 0.23 0.20; Al(s) -0.34 -1.39 -0.17; Ir(s) -0.18 1.22 -0.09; Al(s) -0.28 3.86 -0.10; Ir(s) 2.27 2.80 -0.16; Ir(s) 2.41 -2.44 -0.04; Ir(s) -0.10 -4.03 -0.10"}}, "notes": ["Whatever has over nine atoms other than H is in a wider cell than the rest. Each energy is taken against its own cell's clean slab.", "In RPBE the reactant lies above the free molecule at this structure, so that method's rates here mean little.", "No barrier was sought between the gas and its adsorbed state."], "doubts": ["Some of these results are doubtful; see the notes after them."], "notes_on_the_results": {"doubts": ["Al(acac)(CH3)2* is 0.12 eV higher in rev-vdW-DF2 in the lowest pose found with no bond past the usual limit."]}, "run_times": ["a search for a fragment's poses with the learned potential PET-MAD (135 atoms): 1,045 s on 16 vCPUs (Intel Xeon).", "a search for a step's saddles with the learned potential PET-MAD (135 atoms): 1,278 s on 16 vCPUs (AMD EPYC).", "rev-vdW-DF2 search for a saddle and its ends in our DFT code, with the learned potential PET-MAD choosing the steps, 4 runs (135 atoms): 535 to 1,168 s each on 16 vCPUs (AMD EPYC, Intel Xeon).", "rev-vdW-DF2 relaxation of a slab in our DFT code (112 atoms): 81 s on 16 vCPUs (AMD EPYC).", "rev-vdW-DF2 single point on a slab in our DFT code, with a search for lower electronic states, 3 runs (112 to 135 atoms): 57 to 543 s each on 16 vCPUs (AMD EPYC).", "r²SCAN+rVV10 single point on a slab in our DFT code, with a search for lower electronic states, 2 runs (112 to 135 atoms): 181 to 245 s each on 16 vCPUs (AMD EPYC).", "optB88-vdW single point on a slab in our DFT code, with a search for lower electronic states, 2 runs (112 to 135 atoms): 74 to 75 s each on 16 vCPUs (AMD EPYC).", "RPBE single point on a slab in our DFT code, with a search for lower electronic states, 2 runs (112 to 135 atoms): 50 to 208 s each on 16 vCPUs (AMD EPYC, Intel Xeon).", "searches for saddles and their ends with a learned potential, and not DFT (135 atoms): 33 s on one shared H100.", "rev-vdW-DF2 force constants of an adsorbate by finite differences in our DFT code, 4 runs (135 atoms): 958 to 3,015 s each on 16 vCPUs (AMD EPYC, Intel Xeon)."]}